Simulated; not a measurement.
{"formula": "Sb2S6O21", "space_group": "P-1", "property": "point defect", "of": {"defect": "Gd on Sb's site", "site": ["Sb", "2i", 0.2356, 0.0819, 0.7436]}, "method": {"name": "r²SCAN+rVV10 supercell at one k-point, searched from several starting structures in PBEsol, corrected for its size, and set against HSE06's band edges, with the 4f electrons of Gd held in the core, as many as Gd³⁺ has", "program": "VASP 6.6.1, with our DFT code for the band edges and the permittivity, and pydefect 0.10.1 for the correction", "known_error": "This sort of defect wasn't checked systematically, but donors' levels deeper than 0.1 eV were 0.4 eV from measured ones on average, and anion vacancies' 0.6 eV; any level at which the 4f shell of Gd gains or loses an electron is missing, and so is any charge that needs one; formation energies were 0.5 eV off for Schottky and Frenkel pairs, nearly all in halides, and a like calculation of neutral oxygen vacancies was 0.8 eV off."}, "notes": ["Charges from +2 to −2 were calculated, in a supercell of 116 atoms whose images lie 11.1 Å apart. There, at one mean-value k-point, away from Γ, VASP relaxed 18 defect structures with PBEsol, and then, with r²SCAN+rVV10, the best at each charge that the defect held. A relaxation stops, often at its first step in the second functional, once it is predicted to gain under 4 meV more in the first or 8 meV in the second, and that gain is counted. One that runs out of steps may have up to 50 meV left. The size correction (after Kumagai and Oba) uses a static permittivity of 7 to 22 by axis. Of two sites it is on the one that is lowest at a charge of 0, by 0.01 eV in PBEsol. Its other charges were started only there, and on another site its levels may differ.", "An electron that might trap itself beside it wasn't sought. Only the nearest neighbours are listed, so longer bonds may be left out.", "The remaining notes are on the crystal's structure and ground state.", "The gap in r²SCAN+rVV10 is typically 20 to 30% too narrow, by our tests.", "With spin–orbit coupling a gap in r²SCAN+rVV10 is usually too narrow, so it needn't be nearer the real one than the gap without."], "caution": "Some of these results are doubtful; see the notes after them.", "values": {"stable_charges": null, "transition_levels": null}, "structure": {"cell": {"a": 6.625, "b": 9.602, "c": 12.172, "alpha": 87.78, "beta": 83.79, "gamma": 83.77}, "sites": [["Sb", "2i", 0.211, 0.4079, 0.2856], ["Sb", "2i", 0.2356, 0.0819, 0.7436], ["S", "2i", 0.0878, 0.3231, 0.9243], ["S", "2i", 0.1097, 0.7005, 0.4563], ["S", "2i", 0.2863, 0.0247, 0.2078], ["S", "2i", 0.3464, 0.4357, 0.7556], ["S", "2i", 0.4301, 0.8091, 0.9096], ["S", "2i", 0.4722, 0.7721, 0.5469], ["O", "2i", 0.0026, 0.2937, 0.4357], ["O", "2i", 0.0548, 0.3405, 0.0404], ["O", "2i", 0.0667, 0.6255, 0.1454], ["O", "2i", 0.0818, 0.8239, 0.3876], ["O", "2i", 0.0891, 0.5694, 0.4009], ["O", "2i", 0.1129, 0.9655, 0.176], ["O", "2i", 0.1753, 0.1752, 0.8983], ["O", "2i", 0.2331, 0.5619, 0.7216], ["O", "2i", 0.2485, 0.1334, 0.2879], ["O", "2i", 0.272, 0.8993, 0.8556], ["O", "2i", 0.287, 0.4109, 0.8865], ["O", "2i", 0.299, 0.311, 0.7024], ["O", "2i", 0.3269, 0.8427, 0.6272], ["O", "2i", 0.3511, 0.6753, 0.4738], ["O", "2i", 0.3797, 0.7828, 0.0238], ["O", "2i", 0.3799, 0.092, 0.0929], ["O", "2i", 0.4093, 0.1442, 0.5287], ["O", "2i", 0.4009, 0.3499, 0.4057], ["O", "2i", 0.4305, 0.562, 0.2495], ["O", "2i", 0.448, 0.9139, 0.2375], ["O", "2i", 0.4889, 0.311, 0.1562]], "relaxed_in": "r²SCAN+rVV10", "starting_structure": "a measured one from the Crystallography Open Database"}, "ground_state": {"method": "r²SCAN+rVV10", "program": "our DFT code", "energy_above_hull_meV_per_atom": 0, "magnetic_order": "none"}, "notes_on_the_results": {"notes": ["The band edges are HSE06's, by our DFT code, 6.0 eV apart. Aligned by the mean electrostatic potential, HSE06's valence-band top lies 0.66 eV below r²SCAN+rVV10's, and its conduction-band bottom 0.37 eV above r²SCAN+rVV10's, whose gap is 4.95 eV with the supercell's settings. These values leave out spin–orbit coupling, which narrows the ground state's gap by 0.16 eV. Unless it is said below, a deep level stays put while those edges move, so its depth changes by that edge's shift.", "The defect's levels aren't settled, since at a charge of −2 the whole cell rearranged. Started from the same rearrangement, the perfect supercell gains nothing that matters in PBEsol, so the rearrangement is the defect's own, and reaches too far for this cell.", "The study goes on without counting those runs of the defect, so none of the numbers below is settled. That leaves no calculated state at a charge of −2, though one there may be stable. It may lie far lower, so any formation energy below may be far too high, and any charge beyond those that were calculated is a guess. As the Fermi level rises through the gap, the defect's charge goes from +1 to 0, then −1. (+1/0) lies 1.31 eV above the valence-band top and 4.67 eV below the conduction-band bottom: its hole traps itself on a pair of O that were 2.42 Å apart. That comes from the closed shell's own orbital, counted from the band edge, which avoids the self-interaction that spreads such a carrier. This level moves with that edge, so HSE06's shift is no part of its depth. This study doesn't try the perfect crystal, which may trap a hole as deeply by itself. (0/−1) lies 4.24 eV above the valence-band top and 1.73 eV below the conduction-band bottom.", "At a charge of 0, it has 8 O at 2.32 to 2.50 Å, where Sb had 5 O at 2.10 to 2.49 Å, and lies 0.3 Å off the site. At a charge of −1, with one unpaired electron and 68% of the atoms' spin on one S and two O, it has 8 O at 2.30 to 2.43 Å, where Sb had 5 O at 2.10 to 2.49 Å, and lies 0.4 Å off the site. At a charge of +1 the defect has the trapped hole. It is shared by two O, which close from 2.42 to 2.26 Å and hold 61% and 28% of its orbital. Another bond of 2.44 Å, between one O and one Sb, shortens by 0.19 Å.", "Formation energy, not settled: −0.74 eV with the Fermi level in mid-gap (−2.05 eV at the valence-band top and −2.47 eV at the conduction-band bottom), under the conditions of growth that favour the defect most, with chemical potentials, counted from the elements at 0 K, of −10.71 eV for Gd and −3.20 eV for Sb, in equilibrium with solid SO₃ from the Materials Project and solid Gd₂(SO₄)₃ (structure by analogy). Where the energy is below zero, the defect would form until it had moved the Fermi level.", "At a charge of −1 the defect can capture a hole from the valence-band top, which frees 4.24 eV. Its luminescence isn't settled, since its levels aren't, so these numbers are only for information. The atoms then move, by 5.5 amu^½ Å in mass-weighted distance, and give 2.63 eV to phonons, so the emission peaks at 1.61 eV. Of that relaxation, 0.30 eV is the correction for the cell's size, mostly for the ions' polarisation beyond it. The motion and its forces are only those within the cell. By the forces that set off that motion, the phonons' mean energy is 52 meV, and so the Huang–Rhys factor is 50. That makes the band 0.87 eV wide at half its height in the cold, and 1.00 eV at 300 K. The two states' parabolas cross 0.25 eV up, which is the classical barrier to capture without light. Any error in HSE06's gap passes into these energies.", "At a charge of −2 at least one starting structure didn't settle, or rearranged the whole cell, and is left out. The 4f electrons of Gd are held in the core, so any band edge, level or trapping that they would bring is left out.", "These further numbers aren't settled. A state at a charge of −2 isn't counted, since the whole cell rearranged. If it is counted, then by r²SCAN+rVV10's own states, at +2, 0, −1 and −2, without the trapped one, (0/−2) lies 2.51 eV below the conduction-band bottom.", "The remaining notes are on the crystal's structure and ground state.", "The ground state's band edges weren't searched for again with spin–orbit coupling, so its gap with that may be too wide."]}, "run_times": {"this_property": ["Our DFT code, r²SCAN single point, 2 runs (58 atoms): 12 s (12 k-points) and 37 s (60 k-points) on 16 vCPUs (AMD EPYC).", "Our DFT code, r²SCAN single point with band energies, 3 runs (58 atoms): from 29 s (30 k-points, bands at 4 k-points) to 54 s (12 k-points, bands at 87 k-points) on 16 vCPUs (AMD EPYC), summing to 2.1 min.", "Our DFT code, HSE06 single point with band energies (58 atoms, 8 k-points, bands at 4 k-points): 6.4 min on 32 vCPUs (AMD EPYC).", "Our DFT code, r²SCAN DFPT Γ-point phonons, permittivity and Born charges with their ground state (58 atoms, 12 k-points, further k-points of its own for the field's response): 4.3 min on 16 vCPUs (AMD EPYC).", "pydefect, finite-size charge corrections, 24 runs: 2 to 7 s each on 4 vCPUs (AMD EPYC), summing to 79 s.", "Its runs, timed or not, include those on the perfect crystal, and any on an element, but not those behind its hull of competing phases."]}}